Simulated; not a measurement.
{"formula": "CsPuH2Cl8", "space_group": "P-1", "property": "magnetic ground state among collinear orders", "method": {"name": "r²SCAN+rVV10", "program": "dft", "known_error": "On compounds of Ce, Yb and the actinides in our tests, it told rightly whether a magnet has a net moment or is an antiferromagnet in 29 of 41, and gave moments to 30 of 43 that have no magnetic order."}, "notes": ["The moments are spins alone, and a site's is that within a sphere whose radius is about 0.4 of its atom's shortest bond.", "A label such as Cl3 counts that element's sites, in the structure's order.", "The values with spin–orbit coupling rest on a further run, with no atom moved and the spins started along c. All the others leave it out. A small change in an actinide's spin doesn't show that the coupling matters little.", "A partly filled 5f shell has several states in r²SCAN, and a calculation can end in one that is up to 0.1 eV per atom above the lowest, with another gap and another ranking of the magnetic orders.", "The moments on plutonium are the spins alone, without the orbital moment, which opposes the spin and is usually as large or larger. The real moments on plutonium, and their order, may be quite different, or they may vanish.", "r²SCAN puts the filled 5f levels of plutonium too high and the empty ones too low, so the real gap may be much wider than r²SCAN's, as it was by 1.5 to 2 eV in our tests of three dioxides."], "caution": "Some of these results are doubtful; see the notes after them.", "values": {"magnetic_order": "antiferromagnetic", "kind_of_order_is_decided_in_this_method": false, "net_moment_μB_per_formula_unit": 0.0, "site_moments_μB": {"Pu": [3.16, -3.16], "Cl3": [0.05, -0.05], "Cl2": [0.06, -0.06], "Cl4": [0.06, -0.06]}, "with_spin_orbit": {"sizes_of_spin_moments_μB": {"Pu": 2.94}}, "without_it_on_the_same_k_points": {"sizes_of_spin_moments_μB": {"Pu": 3.16}}, "list_of_orders": [{"order": "the ground state's order (spins opposed in all of the Pu–Pu pairs at 6.32 Å, all at 6.43 Å and none at 8.14 Å)", "energy_meV_per_magnetic_atom": -0.5}, {"order": "spins opposed in all of the Pu–Pu pairs at 6.32 Å, none at 6.43 Å and none at 8.14 Å", "energy_meV_per_magnetic_atom": -0.4}, {"order": "spins opposed in all of the Pu–Pu pairs at 6.32 Å, all at 6.43 Å and all at 8.14 Å", "energy_meV_per_magnetic_atom": -0.4}, {"order": "spins opposed in all of the Pu–Pu pairs at 6.32 Å, none at 6.43 Å and all at 8.14 Å", "energy_meV_per_magnetic_atom": -0.3}, {"order": "parallel spins", "energy_meV_per_magnetic_atom": 0}]}, "structure": {"cell": {"a": 6.428, "b": 6.322, "c": 8.139, "alpha": 81.75, "beta": 104.63, "gamma": 98.21}, "sites": [["Cs", "1a", 0, 0, 0], ["Pu", "1f", 0.5, 0, 0.5], ["H", "2i", 0.1723, 0.5973, 0.728], ["Cl", "2i", 0.2195, 0.548, 0.8925], ["Cl", "2i", 0.3248, 0.3156, 0.3302], ["Cl", "2i", 0.1339, 0.7776, 0.4536], ["Cl", "2i", 0.5491, 0.8898, 0.229]], "relaxed_in": "r²SCAN+rVV10", "starting_structure": "a calculated one from the Alexandria database"}, "ground_state": {"method": "r²SCAN+rVV10", "program": "dft", "energy_above_hull_meV_per_atom": 23}, "notes_on_the_results": {"notes": ["By their coarse meshes of k-points, the list's energies can be several meV off.", "The lowest orders that were compared lie within 1 meV per magnetic atom of each other, so in this method the crystal would order only below about 10 K, if at all, unless other pairs of spins couple more strongly.", "The crystal's relaxation moved far from the starting structure.", "The crystal's strongest bonds, judged by their lengths, formed layers before its relaxation, and now form a three-dimensional network.", "The magnetic order is undecided, since the lowest states are too close to rank with confidence. One of them has a net moment of 3.0 μB per formula unit, and the values are for another. Spins are opposed in all of the Pu–Pu pairs at 6.32 Å and in all at 6.43 Å. The spins form alternating (1 −1 0) layers, 4.6 Å apart. With its spins parallel, the net moment is 3.00 μB per formula unit, which counts the spin outside the spheres too.", "This is the lowest state found from 12 collinear starts. The list's distances and energies, per Pu, are from rougher runs with fewer k-points, on the structure relaxed from parallel spins. With the full k-points, and relaxed only where that promised a gain, this state lies 0.4 meV per Pu below parallel spins. Relaxing this order promised next to no gain, so its structure is the one to which the parallel start relaxed. The gap depends on the order: in r²SCAN+rVV10 and on the same k-points, another state, with a net moment of 3.0 μB per formula unit, has a gap that is 0.08 eV narrower. The list leaves out further states, from −0.3 up."]}}